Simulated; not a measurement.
{"formula": "W4Mo5Cr", "space_group": "P4/mmm", "property": "relaxed structure and formation energy", "method": {"name": "r²SCAN", "program": "dft", "known_error": "On alloys and other crystals with few anions or none in our tests, it missed measured formation enthalpies by 0.05 eV per atom and volumes by 1.5% on average. Its competing phases and elements may have used any of our builds. Put on one zero, their energies agreed within 0.13 meV per atom in nine of ten, but about one magnetic run in fifty ended in another state."}, "notes": ["A learned potential took the relaxation's first steps, and DFT finished it. No distortion of lower symmetry was looked for, except any that an order of spins or orbitals brings, so the crystal may be unstable against one.", "The values with spin–orbit coupling rest on a further run, with no atom moved. All the others leave it out.", "The hull is built from a list of measured and predicted phases of these elements, in the same method. Most of those were relaxed by a learned potential and then loosely by DFT, which in a few left the potential's cell as it was.", "In our tests the cohesive energies of 22 transition metals missed by 0.4 eV per atom on average, and a compound carries its elements' errors in proportion.", "The states at the Fermi level are averaged over about 0.1 eV.", "A label such as W1 counts that element's sites, in the structure's order.", "The formation energy is relative to bcc W, bcc Mo and antiferromagnetic bcc Cr.", "Our list of phases has no other structure of this formula, so none was compared.", "r²SCAN puts the magnetic metals Cr, Fe and Co too low in energy beside many of their compounds, so one that has been made can seem unstable, most of all where that element is among its competing phases. In our tests, the formation energies of CoSb, Co₂P, Zr₂Co, HfCo₂, FeGe, FeSi and Cr₃Si lay about 0.1 to 0.2 eV per atom above measured ones, but those of Pt's alloys with Cr or Fe (CrPt₃, FePt, FePt₃ and Fe₃Pt) lay about as far below."], "structure": {"cell": {"a": 3.135, "c": 15.633}, "sites": [["W", "2g", 0, 0, 0.1016], ["W", "2g", 0, 0, 0.3047], ["Mo", "1c", 0.5, 0.5, 0], ["Mo", "2h", 0.5, 0.5, 0.2031], ["Mo", "2h", 0.5, 0.5, 0.4058], ["Cr", "1b", 0, 0, 0.5]], "relaxed_in": "r²SCAN", "before_relaxation": {"source": "a calculated one from the Alexandria database", "space_group": "P4/mmm", "cell": {"a": 3.153, "c": 15.728}, "sites": [["W", "2g", 0, 0, 0.1017], ["W", "2g", 0, 0, 0.305], ["Mo", "1c", 0.5, 0.5, 0], ["Mo", "2h", 0.5, 0.5, 0.2031], ["Mo", "2h", 0.5, 0.5, 0.4058], ["Cr", "1b", 0, 0, 0.5]]}}, "values": {"formation_energy_eV_per_atom": 0.055, "energy_above_hull_meV_per_atom": 61, "cohesive_energy_eV_per_atom": 6.3, "band_gap_eV": 0.0, "states_at_fermi_level_per_eV_per_atom": 0.52, "unenhanced_sommerfeld_coefficient_mJ_per_K2_per_mol_of_atoms": 1.23, "density_g_per_cm3": 13.69, "volume_Å3_per_atom": 15.36, "magnetic_order": "none", "formation_energy_with_spin_orbit_eV_per_atom": 0.061, "band_gap_with_spin_orbit_eV": 0.0, "states_at_fermi_level_with_spin_orbit_per_eV_per_atom": 0.5, "dimensions_of_bonding": 3, "is_polar": false, "nearest_neighbours_Å": {"Mo–Cr": 2.66, "W–Mo": 2.72}, "neighbours": {"W1": "8 Mo at 2.73 Å and 6 W (4 at 3.14, 1 at 3.17 and 1 at 3.18 Å)", "W2": "8 Mo (4 at 2.72 and 4 at 2.73 Å), 1 Cr at 3.05 Å and 5 W (4 at 3.14 and 1 at 3.17 Å)", "Mo1": "8 W at 2.73 Å and 6 Mo (4 at 3.14 and 2 at 3.17 Å)", "Mo2": "8 W at 2.73 Å and 6 Mo (4 at 3.14 and 2 at 3.17 Å)", "Mo3": "4 Cr at 2.66 Å, 4 W at 2.72 Å and 6 Mo (1 at 2.95, 4 at 3.14 and 1 at 3.17 Å)", "Cr": "8 Mo at 2.66 Å, 2 W at 3.05 Å and 4 Cr at 3.14 Å"}, "lowest_mixture_of_other_formulas": [{"formula": "WMo", "space_group": "Pm-3m", "share_of_atoms": 0.8, "formation_energy_eV_per_atom": -0.008, "structure_is_from": "OQMD"}, {"formula": "Cr", "share_of_atoms": 0.1}, {"formula": "Mo", "share_of_atoms": 0.1}], "energy_above_that_mixture_meV_per_atom": 61}, "notes_on_the_results": {"notes": ["No lower state came from starting with parallel or opposed spins. The first, coarse run had moments, which died in the relaxation."]}, "run_times": {"relaxation_and_ground_state": ["The learned potential PET-OMat, first guess at the structure, which DFT may not use (10 atoms): 7 s on 4 vCPUs (AMD EPYC).", "r²SCAN single point, 6 runs (10 atoms): from 12 s (256 k-points, light settings) to 33 s (256 k-points, spin-polarised, light settings) on 4 vCPUs (AMD EPYC), summing to 2.2 min.", "r²SCAN single point, 7 runs (spin-polarised, light settings): from 13 s (20 atoms, 128 k-points) to 47 s (40 atoms, 64 k-points) on 16 vCPUs (AMD EPYC), summing to 2.8 min.", "r²SCAN relaxation, 7 runs: from 12 s (10 atoms, 576 k-points, 4 steps) to 93 s (20 atoms, 120 k-points, spin-polarised, 7 steps) on 16 vCPUs (AMD EPYC), summing to 4.8 min.", "r²SCAN single point (10 atoms, 256 k-points, spin-polarised, light settings): 50 s on 4 vCPUs (AMD EPYC).", "r²SCAN single point (20 atoms, 128 k-points, spin-polarised, light settings): 38 s on 16 vCPUs (AMD EPYC).", "r²SCAN single point with band energies (10 atoms, 324 k-points, bands at 162 k-points): 10 s on 16 vCPUs (AMD EPYC).", "r²SCAN single point with density of states (10 atoms, 162 k-points, 1,296-point k-mesh for the density of states): 23 s on 4 vCPUs (AMD EPYC).", "r²SCAN+SOC single point with density of states (10 atoms, 162 k-points, 1,296-point k-mesh for the density of states): 27 s on 16 vCPUs (AMD EPYC).", "Together these used 2.6 vCPU-hours."]}}